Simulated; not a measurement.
{"formula": "C26H46Si2", "space_group": "P-1", "property": "relaxed structure and formation energy", "method": {"name": "r²SCAN+rVV10", "program": "dft", "known_error": "On molecular and organic crystals with hydrogen in our tests, none with a Hubbard U, it put 14 formation energies 0.1 eV per atom below their measured enthalpies, and made volumes 5% too small, on average. Its competing phases and elements may have used any of our builds. Put on one zero, their energies agreed within 0.13 meV per atom in nine of ten, but about one magnetic run in fifty ended in another state."}, "notes": ["The hull is built from a list of measured and predicted phases of these elements, in the same method. Most of those were relaxed by a learned potential and then loosely by DFT, which in a few left the potential's cell as it was.", "The formation energy leaves out zero-point energy, which matters with so much hydrogen.", "The cohesive energy is relative to free atoms, and not to free molecules.", "An organic compound can lie far above the hull and still keep, since its bonds change only over high barriers.", "The groups are judged by their atoms' distances, and leave out bonds to metals.", "A label such as C1 counts that element's sites, in the structure's order.", "The formation energy is relative to diamond Si, graphite and H₂ molecules.", "Our list of phases has no other structure of this formula, so none was compared.", "In a crystal of molecules, the gap in r²SCAN+rVV10 was typically 35 to 45% narrower than by G₀W₀ in our tests."], "caution": "Some of these results are doubtful; see the notes after them.", "values": {"formation_energy_eV_per_atom": -0.103, "energy_above_hull_meV_per_atom": 115, "cohesive_energy_eV_per_atom": 4.39, "band_gap_eV": 5.31, "gap_is_direct": false, "least_direct_gap_eV": 5.33, "density_g_per_cm3": 1.11, "volume_Å3_per_atom": 8.37, "magnetic_order": "none", "covalent_groups_of_non_metals_per_formula_unit": {"C26H46Si2": 1}, "dimensions_of_bonding": 0, "is_polar": false, "nearest_neighbours_Å": {"C–H": 1.09, "C–C": 1.22, "Si–C": 1.83}, "neighbours": {"Si": "4 C (1 at 1.83 and 3 at 1.87 Å) [SiC₄ tetrahedron]", "C1, C10 and C13": "3 H at 1.09 Å and 1 Si at 1.87 Å", "C2": "4 C at 1.46 to 1.59 Å", "C3": "2 C at 1.22 and 1.46 Å (173° apart)", "C4, C5, C7, C8, C9, C11 and C12": "2 H at 1.09 to 1.10 Å (104 to 106° apart) and 2 C at 1.52 to 1.56 Å (C–C–C 115 to 121°)", "C6": "1 C at 1.22 Å and 1 Si at 1.83 Å (C–C–Si 177°)", "H1, H2, H3, H4, H5, H6, H7, H8, H9, H10, H11, H12, H13, H14, H15, H16, H17, H18, H19, H20, H21, H22 and H23": "1 C at 1.09 to 1.10 Å"}, "lowest_mixture_of_other_formulas": [{"formula": "CH4", "space_group": "I-43m", "share_of_atoms": 0.777, "formation_energy_eV_per_atom": -0.258, "structure_is_from": "the Materials Project"}, {"formula": "C", "share_of_atoms": 0.169}, {"formula": "SiC", "space_group": "P6_3mc", "share_of_atoms": 0.054, "formation_energy_eV_per_atom": -0.324, "structure_is_from": "the Materials Project"}], "energy_above_that_mixture_meV_per_atom": 115}, "structure": {"cell": {"a": 6.231, "b": 10.085, "c": 10.513, "alpha": 77.36, "beta": 76.17, "gamma": 79.13}, "sites": [["Si", "2i", 0.2068, 0.2584, 0.4173], ["C", "2i", 0.0104, 0.7183, 0.4296], ["C", "2i", 0.0383, 0.4672, 0.9343], ["C", "2i", 0.0391, 0.437, 0.1774], ["C", "2i", 0.049, 0.7881, 0.9502], ["C", "2i", 0.0774, 0.66, 0.0564], ["C", "2i", 0.1098, 0.3689, 0.2734], ["C", "2i", 0.1861, 0.1317, 0.0435], ["C", "2i", 0.3099, 0.1065, 0.904], ["C", "2i", 0.297, 0.4371, 0.8989], ["C", "2i", 0.2557, 0.0758, 0.3931], ["C", "2i", 0.3988, 0.3548, 0.7867], ["C", "2i", 0.4807, 0.2025, 0.8305], ["C", "2i", 0.4729, 0.3046, 0.4351], ["H", "2i", 0.0259, 0.6157, 0.4069], ["H", "2i", 0.0326, 0.2069, 0.6563], ["H", "2i", 0.0235, 0.6894, 0.1544], ["H", "2i", 0.1157, 0.7647, 0.8504], ["H", "2i", 0.1733, 0.7329, 0.4408], ["H", "2i", 0.1889, 0.1089, 0.8425], ["H", "2i", 0.1704, 0.0328, 0.1109], ["H", "2i", 0.1558, 0.8564, 0.9641], ["H", "2i", 0.1103, 0.0467, 0.3709], ["H", "2i", 0.2829, 0.368, 0.7197], ["H", "2i", 0.2937, 0.0065, 0.4833], ["H", "2i", 0.2865, 0.1832, 0.0845], ["H", "2i", 0.2557, 0.6233, 0.0481], ["H", "2i", 0.4013, 0.0022, 0.9127], ["H", "2i", 0.3554, 0.3854, 0.9899], ["H", "2i", 0.359, 0.536, 0.8704], ["H", "2i", 0.4519, 0.4097, 0.4522], ["H", "2i", 0.3911, 0.7063, 0.6512], ["H", "2i", 0.3987, 0.8053, 0.1063], ["H", "2i", 0.3971, 0.0592, 0.3109], ["H", "2i", 0.5244, 0.236, 0.522], ["H", "2i", 0.4233, 0.8377, 0.2582], ["H", "2i", 0.4552, 0.5997, 0.2741]], "relaxed_in": "r²SCAN+rVV10", "before_relaxation": {"source": "a measured one from the Crystallography Open Database", "space_group": "P-1", "cell": {"a": 6.27, "b": 10.955, "c": 11.088, "alpha": 75.96, "beta": 74.11, "gamma": 74.7}, "sites": [["Si", "2i", 0.2207, 0.261, 0.3919], ["C", "2i", 0.0017, 0.7306, 0.4627], ["C", "2i", 0.0283, 0.4673, 0.9398], ["C", "2i", 0.0502, 0.439, 0.1668], ["C", "2i", 0.0735, 0.7646, 0.9478], ["C", "2i", 0.1028, 0.6425, 0.0397], ["C", "2i", 0.1204, 0.3685, 0.2554], ["C", "2i", 0.1578, 0.1435, 0.035], ["C", "2i", 0.2595, 0.1245, 0.9027], ["C", "2i", 0.2886, 0.419, 0.896], ["C", "2i", 0.305, 0.1023, 0.3599], ["C", "2i", 0.3746, 0.346, 0.7863], ["C", "2i", 0.448, 0.1993, 0.8225], ["C", "2i", 0.4521, 0.3154, 0.4234], ["H", "2i", 0.0457, 0.6424, 0.4463], ["H", "2i", 0.0549, 0.2108, 0.6092], ["H", "2i", 0.0729, 0.6665, 0.1243], ["H", "2i", 0.1112, 0.7434, 0.8615], ["H", "2i", 0.1337, 0.7557, 0.473], ["H", "2i", 0.1357, 0.148, 0.8565], ["H", "2i", 0.1418, 0.0589, 0.0899], ["H", "2i", 0.1871, 0.8117, 0.9496], ["H", "2i", 0.2287, 0.096, 0.296], ["H", "2i", 0.2535, 0.3652, 0.7387], ["H", "2i", 0.2625, 0.0415, 0.4386], ["H", "2i", 0.2625, 0.1771, 0.0647], ["H", "2i", 0.2661, 0.6018, 0.0188], ["H", "2i", 0.3245, 0.0314, 0.9049], ["H", "2i", 0.3443, 0.3629, 0.9705], ["H", "2i", 0.3595, 0.4948, 0.8721], ["H", "2i", 0.4072, 0.4081, 0.4238], ["H", "2i", 0.4104, 0.7021, 0.6434], ["H", "2i", 0.4325, 0.8195, 0.1289], ["H", "2i", 0.4695, 0.0817, 0.3273], ["H", "2i", 0.4823, 0.2692, 0.5065], ["H", "2i", 0.4824, 0.8355, 0.2571], ["H", "2i", 0.4946, 0.6208, 0.2725]]}}, "measured": ["The calculation began from the structure of COD 1555326 (Sabbasani and Lee, Organic letters, 2015, doi:10.1021/acs.orglett.5b02433)."], "notes_on_the_results": {"notes": ["DFT reaches this structure both by itself and after a learned potential has taken the relaxation's first steps. No distortion of lower symmetry was looked for, except any that an order of spins or orbitals brings, so the crystal may be unstable against one.", "The crystal's relaxation moved far from the starting structure.", "Its volume ends 11% smaller and its cell's b ends 8% shorter than in the measured structure from which it began. The calculation leaves out thermal and zero-point expansion.", "The strongest bonds, judged by their lengths, form separate Si₂C₂₆H₄₆ groups, and the shortest contact between those is H–H at 2.10 Å. Between atoms other than H it is C–C at 3.57 Å.", "No moments survive from a start with parallel spins.", "The band gap is indirect, from the zone-boundary point k = (0.5, 0.5, 0.5) to a point near k = (0.17, 0.56, 0.5). The least direct gap lies at a point near k = (0.19, 0.56, 0.47). Here k is in the reciprocal axes of the conventional cell."]}, "run_times": {"relaxation_and_ground_state": ["The learned potential PET-MAD, first guess at the structure, which DFT may not use (74 atoms): 66 s on 4 vCPUs (AMD EPYC).", "r²SCAN+rVV10 single point, 2 runs (74 atoms, spin-polarised): 16 s (18 k-points) and 18 s (16 k-points) on 16 vCPUs (AMD EPYC).", "r²SCAN+rVV10 relaxation, 4 runs (74 atoms): from 9 s (12 k-points, 2 steps) to 37 s (18 k-points, 10 steps) on 16 vCPUs (AMD EPYC), summing to 92 s.", "r²SCAN+rVV10 single point with band energies, 3 runs (74 atoms, 18 k-points): from 12 s (bands at 15 k-points) to 24 s (bands at 67 k-points) on 16 vCPUs (AMD EPYC), summing to 60 s.", "Together these used 54 vCPU-minutes."]}}